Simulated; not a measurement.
{"formula": "Pb3O2I2", "space_group": "Pnma", "property": "refractive index and optical absorption", "method": {"name": "r²SCAN+rVV10 by independent particles, moved to HSE06's gap, without excitons, local fields, phonons or spin–orbit coupling", "program": "dft", "known_error": "In our tests on 54 crystals with direct gaps over 1.2 eV, it missed the refractive index measured below the gap by 3% on average, while Abbe numbers were about a quarter too high, and absorption near the edge was often only half the measured."}, "notes": ["If p, d or f levels of Pb and I form a band edge, spin–orbit coupling mixes them, which can brighten a weak or forbidden transition, though not one that parity forbids, and can shrink the spread between polarisations.", "The onsets share the error of HSE06's gap. In our tests on ten halides of Tl or Pb, HSE06 without spin–orbit coupling missed the measured gap by 0.3 eV on average, either way.", "In our tests on five halides of Tl or Pb, HSE06's gap with the coupling was 0.4 to 1.0 eV narrower than the measured one.", "The remaining notes are on the crystal's structure and ground state.", "The gap in r²SCAN+rVV10 is typically 20 to 30% too narrow, by our tests.", "With spin–orbit coupling a gap in r²SCAN+rVV10 is usually too narrow, so it needn't be nearer the real one than the gap without."], "caution": "Some of these results are doubtful; see the notes after them.", "structure": {"cell": {"a": 17.883, "b": 5.954, "c": 7.481}, "sites": [["Pb", "4c", 0.0279, 0.25, 0.1505], ["Pb", "4c", 0.108, 0.25, 0.7095], ["Pb", "4c", 0.3396, 0.25, 0.5253], ["O", "8d", 0.0742, 0.5001, 0.9171], ["I", "4c", 0.2406, 0.25, 0.169], ["I", "4c", 0.4353, 0.25, 0.9078]], "relaxed_in": "r²SCAN+rVV10", "starting_structure": "a measured one from the Crystallography Open Database"}, "values": {"refractive_index_at_long_wavelengths": 2.43, "electronic_permittivity": 5.89, "refractive_index_at_589_nm": 2.6, "refractive_index_at_589_nm_by_polarisation": {"along a": 2.63, "along b": 2.58, "along c": 2.58}, "birefringence_at_long_wavelengths": 0.031, "birefringence_at_589_nm": 0.048, "abbe_number": 11, "onset_of_direct_absorption_at_1_per_μm_eV": 3.21, "onset_above_band_gap_eV": 0.32, "onset_of_direct_absorption_at_10_per_μm_eV": 3.61, "direct_absorption_at_589_nm_per_μm": 0, "efficiency_of_an_ideal_solar_cell_0.5_μm_thick_by_direct_absorption_percent": 2.6}, "ground_state": {"method": "r²SCAN+rVV10", "program": "dft", "energy_above_hull_meV_per_atom": 0, "magnetic_order": "none"}, "notes_on_the_results": {"notes": ["Every transition is moved up by 0.43 eV, which makes the least direct gap 3.06 eV, as in HSE06. The band gap in HSE06 is 2.90 eV, and without phonons nothing is absorbed between the two.", "The transition across r²SCAN+rVV10's least direct gap, at Γ, is forbidden or nearly so: its Kane energy 2|p|²/m is under 0.01 eV. The first transition at that point whose mean Kane energy is 1 eV or more lies 0.44 eV higher.", "Some polarisation reaches 1 per μm at 3.17 eV, and at 3.47 eV all of them do, a spread of 0.30 eV. By axis, it is first reached at 3.17 eV along a, 3.47 eV along b and 3.23 eV along c.", "Up to 10 eV, the mean ε₂, smoothed by 0.1 eV, has a peak of 10 at 4.7 eV.", "Sunlight (AM1.5G) offers 2.5 mA/cm² above the band gap of 2.90 eV, of which a film 500 nm thick on a mirror, with no reflection at its front, absorbs 1.1 by direct transitions. With only the radiative loss of a perfect absorber with that gap, a film's efficiency would be 2.6%.", "Spin–orbit coupling, which is left out, narrows the least direct gap by 0.32 eV, and may move the onsets by as much. The Abbe number would be lower, with the edge so near to blue light. A solar cell's efficiency could be far from this one.", "The remaining notes are on the crystal's structure and ground state.", "The ground state's band edges weren't searched for again with spin–orbit coupling, so its gap with that may be too wide."]}, "run_times": {"this_property": ["HSE06 single point with band energies (28 atoms, 12 k-points, bands at 7 k-points): 31 s on 32 vCPUs (AMD EPYC).", "r²SCAN+rVV10 single point with independent-particle optics (28 atoms, 24 k-points, 12-point k-mesh for the optics, 317 bands, k·p interpolation between the k-points): 75 s on 16 vCPUs (AMD EPYC).", "r²SCAN+rVV10 single point with independent-particle optics (28 atoms, 24 k-points, 1 k-point for the optics, 60 empty bands): 30 s on 16 vCPUs (AMD EPYC).", "Together these used 45 vCPU-minutes."]}}